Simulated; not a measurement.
{"formula": "SnS", "space_group": "Pnma", "property": "band gap", "method": {"name": "HSE06, without phonons or spin–orbit coupling, but for the values that name the coupling", "program": "dft"}, "notes": ["HSE06's band edges were sought on its k-mesh, at points where the ground state's bands lie at or near their edges, and where its own levels pointed to a narrower gap. So a place that symmetry doesn't fix is usually taken from those bands, and is only rough.", "The change that spin–orbit coupling makes to the gap is from HSE06 made self-consistent with it.", "Coordinates of k are in the reciprocal axes of the conventional cell.", "The remaining notes are on the crystal's structure and ground state.", "A crystal with this formula and space group has been made, but this one began from another, predicted structure, and needn't have the same arrangement of atoms."], "caution": "The crystal's structure or ground state is in some doubt; see the notes after the results.", "structure": {"cell": {"a": 8.415, "b": 3.935, "c": 5.91}, "sites": [["Sn", "4c", 0.119, 0.25, 0.1781], ["S", "4c", 0.1735, 0.25, 0.618]], "relaxed_in": "r²SCAN+rVV10", "starting_structure": "a calculated one from the Alexandria database"}, "values": {"band_gap_eV": 0.67, "gap_type": "indirect", "valence_top_at": "near k = (0, 0, 0.15)", "conduction_bottom_at": "zone-boundary point k = (0, 0.5, 0.5)", "least_direct_gap_eV": 1.38, "least_direct_gap_at": "near k = (0.06, 0, 0.21)", "band_gap_with_spin_orbit_eV": 0.66, "least_direct_gap_with_spin_orbit_eV": 1.33}, "measured": ["Measured: band gap 1.08 eV (orthorhombic, single crystal, 300 K, indirect, optical absorption).", "Measured: band gap 1.1 eV (orthorhombic, approximate).", "Measured: smallest direct gap 1.3 eV (orthorhombic).", "Measured: smallest direct gap 1.5 eV (orthorhombic alpha).", "Measured: smallest direct gap 1.3 eV (orthorhombic, approximate)."], "ground_state": {"method": "r²SCAN+rVV10", "program": "dft", "energy_above_hull_meV_per_atom": 11, "band_gap_eV": 0.45, "band_gap_with_spin_orbit_eV": 0.44, "magnetic_order": "none"}, "notes_on_the_results": {"notes": ["The remaining notes are on the crystal's structure and ground state.", "The crystal lies 11 meV per atom above another structure of this formula, a measured one (COD 8104281) in space group Pnma too but with its atoms arranged differently."], "on_the_method": {"known_error": "In our tests on 27 semiconductors to which it gave under 1 eV, HSE06 missed the measured gap by 0.2 eV on average."}}, "run_times": {"this_property": ["HSE06 single point with band energies, 2 runs (8 atoms): 10 s (30 k-points, bands at 3 k-points) and 19 s (108 k-points, bands at 4 k-points) on 16 vCPUs (AMD EPYC).", "HSE06+SOC single point with band energies (8 atoms, 30 k-points, bands at 3 k-points): 77 s on 16 vCPUs (AMD EPYC).", "Together these used 28 vCPU-minutes."]}}